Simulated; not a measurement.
{"formula": "LaCo3O6", "space_group": "C2/m", "property": "band gap under pressure", "method": {"name": "r²SCAN+U (U = 2.3 eV on Co), from cells of slightly less and more volume with the shape and atoms relaxed, at 0 K", "program": "dft", "known_error": "In our tests of r²SCAN on nine mostly stiff crystals without moments, the gap's dE/d ln V was on average 1.0 eV from the measured one and its dE/dP 7 meV per GPa, though a soft crystal's error per GPa can be many times that."}, "notes": ["The remaining notes are on the crystal's structure and ground state.", "In a compound of low-spin Fe, Co or Ni without moments, the gap in r²SCAN+U can be too wide as well as too narrow."], "caution": "Some of these results are doubtful; see the notes after them.", "values": {"gap_slope_with_pressure_meV_per_GPa": 6.0, "gap_slope_with_log_volume_eV": -0.98, "least_direct_gap_slope_with_log_volume_eV": -0.64, "hydrostatic_bulk_modulus_GPa": 162}, "structure": {"cell": {"a": 4.897, "b": 8.479, "c": 5.813, "beta": 106.19}, "sites": [["La", "2a", 0, 0, 0], ["Co", "2d", 0, 0.5, 0.5], ["Co", "4h", 0, 0.1679, 0.5], ["O", "4i", 0.2261, 0, 0.6787], ["O", "8j", 0.2262, 0.3332, 0.6801]], "relaxed_in": "r²SCAN+U (U = 2.3 eV on Co)", "starting_structure": "a guess, made by putting other elements into another crystal's structure, and relaxing or resizing it with learned potentials"}, "ground_state": {"method": "r²SCAN+U", "program": "dft", "energy_above_hull_meV_per_atom": 6, "band_gap_eV": 2.8, "magnetic_order": "none"}, "notes_on_the_results": {"notes": ["With 2% less and more volume (steps of 0.02 in ln V), and the shape and atoms relaxed, the pressure changes by +3.38 and −3.11 GPa, which is a bulk modulus of 162 GPa. Each 1% of volume changes a by 0.30%, b by 0.30% and c by 0.40%, and the angles too.", "The r²SCAN+U gap changes by +19 meV when squeezed and by −20 meV when stretched, so dE/d ln V is −0.98 eV and dE/dP is 6.0 meV per GPa.", "The least direct gap changes by +12 meV when squeezed and by −14 meV when stretched, so its dE/d ln V is −0.64 eV and its dE/dP is 3.9 meV per GPa.", "A slope of under 1 eV in the volume is within the method's error, so even its sign is unsure."]}, "run_times": {"this_property": ["r²SCAN+U relaxation in a fixed cell, 7 runs (10 atoms, 360 k-points): from 11 s (2 steps) to 37 s (4 steps) on 16 vCPUs (AMD EPYC), summing to 2.1 min.", "r²SCAN+U single point with band energies, 3 runs (10 atoms, 360 k-points, bands at 81 k-points): 8 to 9 s each on 16 vCPUs (AMD EPYC), summing to 26 s.", "Together these used 40 vCPU-minutes."]}}